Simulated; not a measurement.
{"subject": "A step of wet etching: the Si–Si bond of SiH₂(OH)–SiH₃, attacked in water by water, helped by NH₃, with 3 further water molecules", "context": "The cluster is a free molecule that stands for one site of silicon, with no lattice to hold it. The etchant is met in ammonia and the SC-1 clean. Clusters and etchants are crossed systematically, so this needn't be a workable etch, and one step's rate isn't a film's etch rate.", "cluster_smiles": "O[SiH2:1][SiH3:2]", "etchant_smiles": "[OH2:3].N", "numbered_atoms": "1 is the centre, 2 leaves it, and 3 or an atom like it attacks. Protons on N, O, S and halogens are free to move, so the names are of the starting forms.", "total_charge": 0, "method": {"search": "A learned potential (OrbMol-v2), with a correction for the solvent that we fitted to DFT, searched at random for the complexes, intermediates and saddles, with protons passing directly or by way of the other molecules. It kept only paths on which the named etchant breaks the named bond, though a water may bind the centre too, and which leave the cluster's other bonds whole. So an attack by another of the molecules, on another bond or on a capping group may be faster. Most of that search ran on a quicker network that we taught to copy the potential, which then refined the lowest. All structures are closed shells, so no path by way of radicals, or of the solid's own electrons and holes, was searched.", "structures_and_vibrations": "B3LYP-D4 in PySCF, in a C-PCM continuum of water with SMD's radii (but at least 2 Å for metals), then converged the lowest candidates, followed each saddle downhill to both its ends by relaxations in short steps, and gave the vibrations, by differences of its forces. Its basis is def2-SVP on H to F, and def2-TZVP on heavier atoms without the main groups' f functions, with diffuse functions on N, chalcogens and halogens. Every structure, vibration and energy here is from DFT or beyond. ", "energies": "Final energies are single points by PySCF, in the def2-TZVPD basis with density fitting, in SMD's continuum of water at 25 °C, with SMD18's radii for Br and I and at least 2 Å for each metal. Elements past Kr have def2's scalar-relativistic core potentials, and there is no other relativity, no spin–orbit coupling and no counterpoise correction. The second continuum is C-PCM, with 1.2 times the van der Waals radii (1.32 Å for H, and at least 2.4 Å for metals) and no surface tensions. The values in a vacuum are on the same structures. There most ions with two or more negative charges don't bind their last electrons, which only the basis holds in. CCSD(T) is a composite estimate of its basis limit in a vacuum, with ωB97M-V's solvation energy added: Hartree–Fock in quadruple zeta, MP2's correlation extrapolated from triple and quadruple zeta (both by PySCF), and Psi4's DLPNO-CCSD(T) less its local MP2 in triple zeta, with its normal cut-offs, but for a tight one on pairs and looser ones on triples. The bases are jun-cc-pV(n+d)Z for H, B to F and Al to Cl, cc-pwCVnZ for the d block, and aug-cc-pwCVnZ less its highest diffuse shell for the heavier p block, with core potentials from Cu on. The d block's outer cores and the heavier p block's d shells are correlated, and other cores are frozen. On 14 small reactions of ours, the local approximation was 0.014 eV (0.6% of their mean size) from canonical CCSD(T) on average, and at most 0.04 eV (3%), and bound every complex a little too weakly.", "charges_and_bond_orders": "Charges, Wiberg's bond orders (both in intrinsic atomic orbitals) and frontier levels are ωB97M-V's in SMD. Atoms are numbered by their lines in that point's own structure, and angles are in degrees.", "free_energies": "A free energy adds to each method's energy the zero-point and thermal terms of a rigid rotor and harmonic oscillator, with Grimme's free-rotor entropy for soft modes, at 1 mol/L. Each state is the lowest arrangement that was found for it, with no symmetry number or entropy of conformers, so values are for one bond. Changes of conformer and of hydrogen bonds, the moves of protons away from an intermediate's centre or within the reactants' and products' complexes, and a metal's uptake of water are all taken to be fast.", "barriers_and_rates": "The barrier is the largest rise in free energy along the path, from the separate reactants, their complex, or any intermediate that is reached before that rise's top. B3LYP-D4, with estimated thermal terms, judges which minima off the path are so reached. But where such a minimum seemed deep enough to raise the barrier, and its way in lay within about 30 kJ/mol of that top, ωB97M-V at 25 °C settles it for all methods. Every method's barrier is along the path that is lowest by ωB97M-V, which needn't be its own lowest. Rates are Eyring's, with no tunnelling or recrossing. The continuum is that of pure water at 25 °C at every temperature, which is a rough stand-in for a hot or concentrated bath, and its own entropy is counted in the energy. Bringing molecules together costs a gas's entropy here, so a barrier from the separate reactants probably grows too fast with temperature, by roughly 15 kJ/mol in 100 K, and these rates give no reliable activation energy."}, "known_errors": "These calculations missed their check against measurements, in every method. On 31 measured rates of molecules in water, ωB97M-V's barriers are 13 kJ/mol (17%) off on average, which is over a hundredfold in rate. It orders 49 of 53 clearly different pairs of molecules' rates rightly, but its differences are about as far off as the measured ones are large. Against 19 etch rates of Si, Ge and their compounds, each taken as one site's barrier, it's 27 kJ/mol (30%) off, and orders only 16 of 21 clear pairs rightly, so it doesn't predict selectivities. Its 22 activation energies are 30 kJ/mol (51%) too low on average. No molecule tested an oxidation, fluoride's attack on Si, or any bond of Si or Ge but Si–O, and nothing tested HfO₂, ZrO₂, a low-k film or any III–V compound but AlN. For Si–Si and Si–H bonds, ωB97M-V's barriers are 4 kJ/mol (5%) off on average against five etch rates of silicon, in baths with no oxidant. Water's own path also runs in such a bath, so a barrier above water's doesn't mean that this etchant slows the step. In our own tests, three new searches in place of the one, with an earlier and less thorough way of following them up, moved 102 barriers by 4 kJ/mol (6%) on average, 13 of them by over 10, and by at most 26. Converging and vibrating the structures again in a triple-zeta basis on every atom moved 21 smaller cases' barriers by 1.2 kJ/mol (1.4%) on average, and by at most 4. The forces leave out the grid's response. Adding it, on a finer grid, moved 34 structures' free energies by 0.3 kJ/mol on average (0.4% of a typical barrier), and by at most 3.", "separate_reactants": {"about": "The zero of every level is the cluster alone at 1 mol/L, and the etchant together with its waters at 1 mol/L, each in the continuum.", "cluster": {"centre": "Si2", "centre's_charge": 0.87, "centre's_neighbours": [{"atoms": "Si2–Si3", "group": "SiH₃, which leaves", "length_ang": 2.346, "bond_order": 0.99, "charge": 0.37}, {"atoms": "Si2–O1", "group": "OH", "length_ang": 1.669, "bond_order": 0.75, "charge": -0.92, "hydrogen_bonds_accepted": 0, "angle_from_the_leaving_atom": 106}, {"atoms": "Si2–H5", "group": "H", "length_ang": 1.489, "bond_order": 0.91, "charge": -0.18, "angle_from_the_leaving_atom": 111}, {"atoms": "Si2–H6", "group": "H", "length_ang": 1.489, "bond_order": 0.9, "charge": -0.18, "angle_from_the_leaving_atom": 111}], "highest_filled_eV": -10.13, "lowest_empty_eV": 0.879}, "etchant_with_its_waters": {"molecules": "NH₃ + 4 H₂O", "highest_filled_eV": -10.638, "imaginary_modes_counted_as_real_per_cm": ["34i"]}}, "mechanism": "associative: the centre takes a new group, and the bond breaks afterwards", "lowest_path_found": [{"point": "the reactants' complex", "molecules": "Si₂H₅O⁻ + NH₄⁺ + 4 H₂O", "free_energy_at_25_C_kJ_per_mol": {"ωB97M-V": 21.8, "PBE0-D3(BJ)": 10.5, "r²SCAN-D4": 5.9, "LC-ωPBE-D3(BJ)": 18.8, "CCSD(T)": 24.5, "ωB97M-V in C-PCM": 22.1}, "energy_without_thermal_terms_by_ωB97M-V_kJ_per_mol": -40.4, "centre": "Si2", "centre's_charge": 0.87, "centre's_neighbours": [{"atoms": "Si2–Si3", "group": "SiH₃, which leaves", "length_ang": 2.36, "bond_order": 0.95, "charge": 0.31}, {"atoms": "Si2–O1", "group": "O", "length_ang": 1.618, "bond_order": 0.89, "charge": -1.03, "hydrogen_bonds_accepted": 3, "angle_from_the_leaving_atom": 112}, {"atoms": "Si2–H10", "group": "H", "length_ang": 1.499, "bond_order": 0.88, "charge": -0.2, "angle_from_the_leaving_atom": 107}, {"atoms": "Si2–H11", "group": "H", "length_ang": 1.498, "bond_order": 0.88, "charge": -0.2, "angle_from_the_leaving_atom": 107}]}, {"point": "saddle 1", "what": "Between the two ends of its descents, Si2–O7 forms and H22 moves from O7 to N5.", "unstable_mode_per_cm": "831i", "that_mode_mostly_changes": ["O7–H22", "N5–H22"], "free_energy_at_25_C_kJ_per_mol": {"ωB97M-V": 49.0, "PBE0-D3(BJ)": 44.4, "r²SCAN-D4": 39.1, "LC-ωPBE-D3(BJ)": 45.2, "CCSD(T)": 61.1, "ωB97M-V in C-PCM": 49.5}, "energy_without_thermal_terms_by_ωB97M-V_kJ_per_mol": -5.7, "centre": "Si2", "centre's_charge": 0.87, "centre's_neighbours": [{"atoms": "Si2–Si3", "group": "SiH₃, which leaves", "length_ang": 2.365, "bond_order": 0.94, "charge": 0.28}, {"atoms": "Si2–O1", "group": "OH", "length_ang": 1.813, "bond_order": 0.51, "charge": -0.92, "hydrogen_bonds_accepted": 1, "angle_from_the_leaving_atom": 96}, {"atoms": "Si2–O7", "group": "OH", "length_ang": 1.933, "bond_order": 0.41, "charge": -0.84, "hydrogen_bonds_accepted": 1, "angle_from_the_leaving_atom": 88}, {"atoms": "Si2–H10", "group": "H", "length_ang": 1.49, "bond_order": 0.9, "charge": -0.19, "angle_from_the_leaving_atom": 116}, {"atoms": "Si2–H11", "group": "H", "length_ang": 1.486, "bond_order": 0.9, "charge": -0.19, "angle_from_the_leaving_atom": 122}], "other_changing_bonds": [{"atoms": "N5–H22", "length_ang": 1.252, "bond_order": 0.47}, {"atoms": "O7–H22", "length_ang": 1.252, "bond_order": 0.39}]}, {"point": "intermediate 1", "what": "an adduct", "molecules": "Si₂H₇O₂⁻ + NH₄⁺ + 3 H₂O", "free_energy_at_25_C_kJ_per_mol": {"ωB97M-V": 43.1, "PBE0-D3(BJ)": 40.6, "r²SCAN-D4": 37.6, "LC-ωPBE-D3(BJ)": 40.1, "CCSD(T)": 52.7, "ωB97M-V in C-PCM": 45.0}, "energy_without_thermal_terms_by_ωB97M-V_kJ_per_mol": -19.9, "centre": "Si2", "centre's_charge": 0.88, "centre's_neighbours": [{"atoms": "Si2–Si3", "group": "SiH₃, which leaves", "length_ang": 2.367, "bond_order": 0.93, "charge": 0.28}, {"atoms": "Si2–O1", "group": "OH", "length_ang": 1.864, "bond_order": 0.46, "charge": -0.87, "hydrogen_bonds_accepted": 2, "angle_from_the_leaving_atom": 93}, {"atoms": "Si2–O8", "group": "OH", "length_ang": 1.849, "bond_order": 0.48, "charge": -0.92, "hydrogen_bonds_accepted": 1, "angle_from_the_leaving_atom": 90}, {"atoms": "Si2–H10", "group": "H", "length_ang": 1.488, "bond_order": 0.89, "charge": -0.2, "angle_from_the_leaving_atom": 122}, {"atoms": "Si2–H11", "group": "H", "length_ang": 1.493, "bond_order": 0.89, "charge": -0.2, "angle_from_the_leaving_atom": 117}], "imaginary_modes_counted_as_real_per_cm": ["38i"]}, {"point": "saddle 2", "what": "Between the two ends of its descents, Si2–Si3 breaks.", "unstable_mode_per_cm": "127i", "that_mode_mostly_changes": ["Si2–Si3"], "free_energy_at_25_C_kJ_per_mol": {"ωB97M-V": 53.4, "PBE0-D3(BJ)": 52.7, "r²SCAN-D4": 51.0, "LC-ωPBE-D3(BJ)": 67.9, "CCSD(T)": 63.8, "ωB97M-V in C-PCM": 52.6}, "energy_without_thermal_terms_by_ωB97M-V_kJ_per_mol": -7.7, "centre": "Si2", "centre's_charge": 1.22, "centre's_neighbours": [{"atoms": "Si2–Si3", "group": "SiH₃, which leaves", "length_ang": 2.959, "bond_order": 0.4, "charge": -0.17}, {"atoms": "Si2–O1", "group": "OH", "length_ang": 1.689, "bond_order": 0.67, "charge": -0.88, "hydrogen_bonds_accepted": 1, "angle_from_the_leaving_atom": 86}, {"atoms": "Si2–O6", "group": "OH", "length_ang": 1.704, "bond_order": 0.64, "charge": -0.92, "hydrogen_bonds_accepted": 1, "angle_from_the_leaving_atom": 175}, {"atoms": "Si2–H10", "group": "H", "length_ang": 1.477, "bond_order": 0.86, "charge": -0.2, "angle_from_the_leaving_atom": 78}, {"atoms": "Si2–H11", "group": "H", "length_ang": 1.48, "bond_order": 0.86, "charge": -0.21, "angle_from_the_leaving_atom": 78}], "other_imaginary_modes_counted_as_real_per_cm": ["5i"]}, {"point": "intermediate 2", "what": "an intermediate with the bond broken and a new group on the centre", "molecules": "SiH₄O₂ + SiH₃⁻ + NH₄⁺ + 3 H₂O", "free_energy_at_25_C_kJ_per_mol": {"ωB97M-V": 27.8, "PBE0-D3(BJ)": 27.9, "r²SCAN-D4": 22.7, "LC-ωPBE-D3(BJ)": 44.3, "CCSD(T)": 39.2, "ωB97M-V in C-PCM": 29.1}, "energy_without_thermal_terms_by_ωB97M-V_kJ_per_mol": -34.8, "centre": "Si2", "centre's_charge": 1.35, "centre's_neighbours": [{"atoms": "Si2–Si3", "group": "SiH₃, which leaves", "length_ang": 4.172, "bond_order": 0, "charge": -0.25}, {"atoms": "Si2–O1", "group": "OH", "length_ang": 1.655, "bond_order": 0.75, "charge": -0.92, "hydrogen_bonds_accepted": 1, "angle_from_the_leaving_atom": 97}, {"atoms": "Si2–O6", "group": "OH", "length_ang": 1.649, "bond_order": 0.77, "charge": -0.92, "hydrogen_bonds_accepted": 1, "angle_from_the_leaving_atom": 46}, {"atoms": "Si2–H10", "group": "H", "length_ang": 1.48, "bond_order": 0.89, "charge": -0.2, "angle_from_the_leaving_atom": 148}, {"atoms": "Si2–H11", "group": "H", "length_ang": 1.478, "bond_order": 0.89, "charge": -0.19, "angle_from_the_leaving_atom": 75}]}, {"point": "saddle 3", "what": "Between the two ends of its descents, H25 moves from O8 to Si3.", "unstable_mode_per_cm": "1046i", "that_mode_mostly_changes": ["O8–H25", "Si3–H25"], "free_energy_at_25_C_kJ_per_mol": {"ωB97M-V": 31.5, "PBE0-D3(BJ)": 27.4, "r²SCAN-D4": 15.6, "LC-ωPBE-D3(BJ)": 43.2, "CCSD(T)": 45.3, "ωB97M-V in C-PCM": 35.1}, "energy_without_thermal_terms_by_ωB97M-V_kJ_per_mol": -25.0, "centre": "Si2", "centre's_charge": 1.34, "centre's_neighbours": [{"atoms": "Si2–Si3", "group": "SiH₃, which leaves", "length_ang": 4.033, "bond_order": 0, "charge": -0.05}, {"atoms": "Si2–O1", "group": "OH", "length_ang": 1.665, "bond_order": 0.72, "charge": -0.91, "hydrogen_bonds_accepted": 1, "angle_from_the_leaving_atom": 96}, {"atoms": "Si2–O8", "group": "OH", "length_ang": 1.629, "bond_order": 0.83, "charge": -0.98, "hydrogen_bonds_accepted": 1, "angle_from_the_leaving_atom": 44}, {"atoms": "Si2–H10", "group": "H", "length_ang": 1.485, "bond_order": 0.88, "charge": -0.21, "angle_from_the_leaving_atom": 150}, {"atoms": "Si2–H11", "group": "H", "length_ang": 1.484, "bond_order": 0.88, "charge": -0.21, "angle_from_the_leaving_atom": 77}], "other_changing_bonds": [{"atoms": "Si3–H25", "length_ang": 1.881, "bond_order": 0.5}, {"atoms": "O8–H25", "length_ang": 1.199, "bond_order": 0.43}]}, {"point": "the products' complex", "molecules": "SiH₃O₂⁻ + SiH₄ + NH₄⁺ + 3 H₂O", "free_energy_at_25_C_kJ_per_mol": {"ωB97M-V": -85.7, "PBE0-D3(BJ)": -72.4, "r²SCAN-D4": -90.1, "LC-ωPBE-D3(BJ)": -79.0, "CCSD(T)": -77.5, "ωB97M-V in C-PCM": -80.7}, "energy_without_thermal_terms_by_ωB97M-V_kJ_per_mol": -133.7, "centre": "Si2", "centre's_charge": 1.35, "centre's_neighbours": [{"atoms": "Si2–Si3", "group": "SiH₄, which leaves", "length_ang": 4.107, "bond_order": 0, "charge": 0.57}, {"atoms": "Si2–O1", "group": "O", "length_ang": 1.61, "bond_order": 0.89, "charge": -1.03, "hydrogen_bonds_accepted": 3}, {"atoms": "Si2–O4", "group": "OH", "length_ang": 1.658, "bond_order": 0.74, "charge": -0.94, "hydrogen_bonds_accepted": 0}, {"atoms": "Si2–H10", "group": "H", "length_ang": 1.491, "bond_order": 0.85, "charge": -0.23}, {"atoms": "Si2–H11", "group": "H", "length_ang": 1.495, "bond_order": 0.84, "charge": -0.24}], "imaginary_modes_counted_as_real_per_cm": ["45i"]}], "barrier": {"at_25_C_kJ_per_mol": {"ωB97M-V": 53.4, "PBE0-D3(BJ)": 52.7, "r²SCAN-D4": 51.0, "LC-ωPBE-D3(BJ)": 67.9, "CCSD(T)": 63.8, "ωB97M-V in C-PCM": 52.6}, "range_over_the_methods_kJ_per_mol": 16.9, "that_range_as_percent_of_ωB97M-V's_barrier": 32, "by_ωB97M-V_it_runs": "from the separate reactants to saddle 2", "its_parts_by_ωB97M-V_kJ_per_mol": {"energy_in_a_vacuum": 54.4, "the_continuum": -62.1, "zero_point_energy": 11.0, "thermal_enthalpy": -1.9, "minus_T_times_entropy": 52.0}, "the_same_rise_by_the_structures'_B3LYP-D4_kJ_per_mol": 65.6}, "rates": [{"celsius": 25, "barrier_by_ωB97M-V_kJ_per_mol": 53.4, "log10_of_the_rate_per_second_with_1_mol_per_L_of_etchant": {"ωB97M-V": 3.4, "PBE0-D3(BJ)": 3.6, "r²SCAN-D4": 3.9, "LC-ωPBE-D3(BJ)": 0.9, "CCSD(T)": 1.6, "ωB97M-V in C-PCM": 3.6}, "log10_of_the_dilute_rate_constant_from_the_separate_reactants_by_ωB97M-V_L_per_mol_s": 3.4}, {"celsius": 80, "barrier_by_ωB97M-V_kJ_per_mol": 63.3, "log10_of_the_rate_per_second_with_1_mol_per_L_of_etchant": {"ωB97M-V": 3.5, "PBE0-D3(BJ)": 3.6, "r²SCAN-D4": 3.9, "LC-ωPBE-D3(BJ)": 1.4, "CCSD(T)": 2.0, "ωB97M-V in C-PCM": 3.6}}], "net_reaction": {"about": "That bond's reaction with the neutral reagent, between separate molecules in the continuum with no explicit water, each at 1 mol/L but for water, which is pure. Against eight measured equilibria, ωB97M-V's net reactions are 28 kJ/mol (109%) too favourable for the four in which HF replaces a borate's OH, and 6 (47%) off on average for the rest.", "smiles": "O + O[SiH2][SiH3] >> O[SiH2]O + [SiH4]", "free_energy_at_25_C_kJ_per_mol": {"ωB97M-V": -119.4, "PBE0-D3(BJ)": -98.7, "r²SCAN-D4": -112.8, "LC-ωPBE-D3(BJ)": -105.2, "CCSD(T)": -114.3, "ωB97M-V in C-PCM": -123.4}, "energy_without_thermal_terms_by_ωB97M-V_kJ_per_mol": -106.0}, "starts_in_the_search": 10053, "series": ["Si–SiH₃, with H or OH on the centre, in which what changes is the number of OH groups on the centre", "MH₂(OH)–M′H₃, in which what changes is the elements M and M′", "SiH₂(OH) bound to a larger piece of Si or SiGe, in which what changes is the group that leaves", "SiH₂(OH) bound to a substituted Si, in which what changes is the group that leaves", "SiH₂(OH) bound to a dopant, in which what changes is the group that leaves", "SiH₂(OH)–SiH₃ with each etchant"], "structures_ang": {"the separate cluster": ["O 1.200 1.192 0.939", "Si -0.329 0.684 0.506", "Si -0.036 -1.177 -0.893", "H 1.281 1.957 1.530", "H -1.120 0.325 1.715", "H -1.060 1.772 -0.199", "H 0.677 -2.265 -0.173", "H -1.366 -1.682 -1.326", "H 0.752 -0.807 -2.098"], "the reactants' complex": ["O 0.709 0.548 0.104", "Si 1.574 1.770 0.716", "Si 0.328 3.058 2.253", "O -1.738 -2.478 -0.042", "N 1.032 -2.052 0.537", "O -1.805 0.165 0.823", "O 0.460 0.073 -2.467", "O -1.116 -2.135 -2.721", "H 0.554 0.305 -1.491", "H 2.803 1.296 1.433", "H 2.071 2.704 -0.345", "H -0.131 2.241 3.412", "H 1.134 4.188 2.799", "H -0.888 3.646 1.622", "H -1.887 -1.550 0.260", "H -1.602 -2.396 -1.015", "H 1.344 -2.288 1.484", "H 0.062 -2.406 0.382", "H 1.669 -2.482 -0.140", "H -0.863 0.369 0.539", "H -2.362 0.767 0.308", "H 0.088 0.864 -2.884", "H -0.574 -1.305 -2.671", "H 1.002 -0.985 0.400", "H -1.864 -1.916 -3.297"], "saddle 1": ["O 1.613 -0.365 -2.210", "Si 1.106 -0.661 -0.494", "Si -1.221 -0.674 -0.916", "O 0.678 2.100 -2.693", "N -0.590 -2.808 2.262", "O -0.087 3.143 -0.258", "O 0.702 -0.849 1.387", "O -0.186 1.719 2.116", "H 1.292 -1.019 -2.849", "H 1.758 -1.997 -0.397", "H 1.832 0.578 -0.114", "H -1.834 -1.947 -0.427", "H -1.937 0.416 -0.192", "H -1.604 -0.552 -2.354", "H 1.390 2.639 -3.068", "H 1.066 1.185 -2.588", "H -0.536 -3.587 1.599", "H -0.218 -3.132 3.159", "H -1.580 -2.581 2.394", "H 0.188 2.744 -1.122", "H -0.942 3.561 -0.438", "H 0.044 -1.818 1.832", "H 0.353 -0.003 1.749", "H -1.121 1.710 2.372", "H -0.168 2.199 1.252"], "intermediate 1": ["O 0.955 -1.922 -0.307", "Si -0.206 -1.113 0.906", "Si 1.460 0.346 1.739", "O -0.231 -3.548 -2.109", "N -1.873 2.146 0.651", "O 1.596 0.038 -2.008", "O -0.232 2.057 -1.658", "O -1.491 -0.229 1.899", "H 1.726 -2.354 0.093", "H -1.030 -0.769 -0.284", "H -0.416 -2.396 1.642", "H 2.869 -0.017 1.404", "H 1.391 0.456 3.228", "H 1.254 1.736 1.230", "H -0.821 -2.965 -2.609", "H 0.202 -2.951 -1.441", "H -1.252 2.114 -0.193", "H -2.846 2.262 0.353", "H -1.610 2.948 1.233", "H 1.400 -0.742 -1.414", "H 1.551 -0.310 -2.910", "H 0.422 1.320 -1.769", "H 0.292 2.869 -1.743", "H -1.768 1.244 1.211", "H -1.342 -0.222 2.857"], "saddle 2": ["O 1.119 0.230 0.265", "Si 0.364 1.587 -0.398", "Si 2.853 3.056 0.234", "O -1.409 -2.997 1.269", "N -2.459 -0.387 1.356", "O -1.140 0.861 -0.736", "O 0.567 -2.307 -0.491", "O -1.100 -1.315 -2.438", "H 2.027 0.453 0.532", "H -0.120 2.639 0.519", "H 0.815 2.011 -1.742", "H 3.349 3.514 1.602", "H 2.400 4.413 -0.295", "H 4.204 2.992 -0.472", "H -0.636 -2.841 0.672", "H -1.026 -3.302 2.105", "H -2.104 -1.374 1.387", "H -3.475 -0.388 1.218", "H -2.247 0.082 2.243", "H -1.139 0.139 -1.412", "H -1.989 0.127 0.563", "H 1.373 -2.825 -0.637", "H 0.863 -1.408 -0.196", "H -0.452 -1.796 -1.870", "H -0.639 -1.164 -3.277"], "intermediate 2": ["O -1.015 -0.681 1.727", "Si 0.545 -1.081 2.107", "Si 1.779 -1.945 -1.783", "O -0.646 1.680 -1.884", "N -1.657 -0.801 -1.073", "O 1.626 -0.404 1.062", "O -1.478 1.962 1.762", "O 0.883 2.149 0.354", "H -1.257 0.285 1.809", "H 0.885 -0.566 3.452", "H 0.600 -2.557 2.042", "H 2.236 -1.268 -3.071", "H 0.419 -2.421 -2.306", "H 2.517 -3.265 -1.977", "H -0.069 1.928 -1.121", "H -1.306 2.387 -1.942", "H -1.349 0.145 -1.410", "H -1.516 -0.853 -0.043", "H -2.644 -0.958 -1.303", "H 1.723 -0.879 0.146", "H -1.077 -1.520 -1.530", "H -1.445 2.368 2.642", "H -0.632 2.216 1.325", "H 1.279 1.278 0.604", "H 1.598 2.801 0.410"], "saddle 3": ["O -0.697 -1.712 1.314", "Si 0.445 -2.472 0.370", "Si 2.789 0.762 -0.189", "O -0.002 0.848 2.146", "N -0.845 2.111 -0.224", "O -1.062 -0.096 -1.956", "O -2.891 -0.924 -0.079", "O 0.909 -1.569 -0.904", "H -1.549 -1.457 0.868", "H -0.116 -3.755 -0.124", "H 1.572 -2.721 1.303", "H 2.804 1.061 1.302", "H 4.275 0.776 -0.475", "H 2.388 2.125 -0.715", "H 0.969 0.888 2.115", "H -0.220 -0.090 1.929", "H -0.538 1.680 0.684", "H -0.917 1.364 -0.953", "H -1.758 2.562 -0.101", "H -0.302 -0.680 -1.675", "H -1.086 -0.109 -2.924", "H -3.306 -0.141 0.316", "H -2.379 -0.582 -0.850", "H -0.162 2.816 -0.519", "H 1.680 -0.684 -0.658"], "the products' complex": ["O -0.225 1.085 0.294", "Si 0.345 0.751 1.762", "Si 1.896 -2.271 -0.547", "O 0.326 -0.862 2.147", "N 1.171 1.390 -1.871", "O -2.121 -0.462 -0.731", "O -1.892 -2.249 1.314", "O -1.843 3.178 -0.137", "H -1.423 0.151 -0.353", "H 1.777 1.135 1.919", "H -0.448 1.488 2.794", "H 1.937 -3.184 0.621", "H 2.542 -0.981 -0.210", "H 2.637 -2.897 -1.672", "H -1.494 3.925 0.371", "H 0.981 2.317 -2.266", "H -0.473 -1.390 1.896", "H 0.901 0.679 -2.559", "H 2.177 1.308 -1.692", "H -2.943 0.051 -0.718", "H 0.602 1.249 -0.936", "H -2.065 -1.679 0.521", "H -1.639 -3.113 0.954", "H -1.225 2.422 0.067", "H 0.495 -2.040 -0.966"]}, "run_times": ["search by a learned potential (OrbMol-v2) plus a model of solvation (25 atoms): 898 s on 32 vCPUs (AMD EPYC).", "convergence of saddles, with the descents to their ends, by B3LYP-D4 in C-PCM water, in PySCF, 3 runs (25 atoms): 498 to 743 s each on 8 vCPUs (AMD EPYC, Intel Xeon).", "relaxation of the lowest candidates by B3LYP-D4 in C-PCM water, in PySCF, 5 runs (25 atoms): 48 to 568 s each on 8 vCPUs (AMD EPYC, Intel Xeon).", "vibrations by B3LYP-D4 in C-PCM water, in PySCF, 7 runs (25 atoms): 308 to 856 s each on 16 vCPUs (AMD EPYC, Intel Xeon).", "search by a learned potential (OrbMol-v2) plus a model of solvation, 4 runs (3 to 9 atoms): 10 to 135 s each on 4 vCPUs (AMD EPYC).", "relaxation of the lowest candidates by B3LYP-D4 in C-PCM water, in PySCF, 5 runs (3 to 16 atoms): 15 to 155 s each on 4 vCPUs (AMD EPYC).", "vibrations by B3LYP-D4 in C-PCM water, in PySCF, 5 runs (3 to 16 atoms): 7 to 267 s each on 4 vCPUs (AMD EPYC).", "search by a learned potential (OrbMol-v2) plus a model of solvation (16 atoms): 433 s on 16 vCPUs (AMD EPYC).", "def2-TZVPD single points in PySCF, in four functionals in SMD water, and in ωB97M-V also in C-PCM and a vacuum, 12 runs (3 to 25 atoms): 18 to 700 s each on 4 vCPUs (AMD EPYC, Intel Xeon)."]}